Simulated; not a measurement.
{"material": "amorphous Si₅₉Ta₄₁ oxynitride with 20% N", "family": "silicate, aluminate and oxynitride glasses", "design": {"Al": 0, "Mg": 0, "Sr": 0, "La": 0, "Y": 0, "Sc": 0, "Ta": 41, "Ti": 0, "nitrogen": 20}, "nominal_atomic_percent": {"Si": 19.64, "Ta": 13.65, "O": 53.37, "N": 13.34}, "method": "A learned potential (a NEP fitted to r²SCAN) cooled 16 melts of about 400 atoms from 3809 K at 7 K/ps in LAMMPS. Anions were kept from pairing in the melts, and any percentage of N in the name is of the anions. The densities and neighbours are the potential's, at 300 K, over the 16 that stayed amorphous. The mean coordination counts the anions around a cation, which lie within 2.1 Å of Si and 2.6 Å of Ta, or 0.1 Å more for nitrogen. The neighbours are counted in the same way. The rest are means over small cells, which the potential quenched faster. r²SCAN in the DFT code relaxed the atoms without spin, in a cell whose volume the potential had set, and HSE06 was run on the result. A gap lies between a cell's highest filled and lowest empty levels at Γ, so tail and defect states count. The formation energy is from the elements' crystals and O₂ and N₂ molecules, with no correction. The quench is many orders of magnitude faster than any real melt's, and the glass has no hydrogen or pores, so a deposited film may be denser or lighter. This composition may crystallise, unmix or lose nitrogen when it is really melted.", "check_against_measurements": {"summary": "This method's density was compared with 56 measurements on bulk silicate, aluminate and oxynitride glasses, of which 23 were new after the potential's last refit. It was 4% low on average and 11% low at worst, in the only glass with Ta, and a change between two glasses was off by 3.7% (root mean square). Only one glass had Ti, and every one with nitrogen also had Mg, Sr, Sc, Y or La. The number density is the same quantity over the known mean mass, so it has the same errors. No deposited film was compared, and nor was any gap, formation energy or coordination number.", "properties": {"density": {"bar": "met", "least_change_taken_as_resolved": "8%"}, "number density": {"bar": "met", "least_change_taken_as_resolved": "8%"}}}, "density_g_per_cm3": {"mean": 4.525, "standard_error": 0.021}, "atoms_per_nm3": {"mean": 67.074, "standard_error": 0.29}, "mean_coordination": {"mean": 4.451, "standard_error": 0.007}, "formation_energy_ev_per_atom": {"mean": -2.468, "standard_error": 0.006}, "r2scan_gap_ev": {"mean": 2.71, "standard_error": 0.18}, "hse06_gap_ev": {"mean": 3.589, "standard_error": 0.176}, "each_glass_density_g_per_cm3": [4.66, 4.512, 4.4, 4.472, 4.429, 4.489, 4.412, 4.528, 4.594, 4.533, 4.543, 4.645, 4.607, 4.615, 4.438, 4.528], "neighbours": {"Si": {"O": {"number": 3.132, "distance_angstrom": 1.632}, "N": {"number": 0.87, "distance_angstrom": 1.72}}, "Ta": {"O": {"number": 3.627, "distance_angstrom": 1.975}, "N": {"number": 1.468, "distance_angstrom": 2.012}}}, "small_cells": {"asked": 6, "relaxed": 6, "with_hse06": 6, "whose_relaxation_ended_early": 0, "with_crystalline_order": 0}, "run_times": ["a learned potential's quench at 7 K/ps in LAMMPS, 4 melts to a run, 4 runs (399 to 400 atoms): 3,882 to 4,026 s each on 4 vCPUs (AMD EPYC).", "a learned potential's quench of 6 small cells in LAMMPS (81 atoms): 193 s on 4 vCPUs (AMD EPYC).", "r²SCAN relaxation, 6 runs (81 atoms): 51 to 97 s each on 16 vCPUs (Intel Xeon).", "r²SCAN single point, 6 runs (81 atoms): 6 to 15 s each on 16 vCPUs (AMD EPYC, Intel Xeon).", "HSE06 single point, 6 runs (81 atoms): 17 to 37 s each on 16 vCPUs (Intel Xeon)."]}